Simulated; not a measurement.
{"formula": "Nb3B2As", "space_group": "P6_3/mmc", "property": "plasma frequency and Fermi velocity", "method": {"name": "r²SCAN", "program": "The DFT code and BoltzTraP2 26.3.1", "known_error": "In our tests on 28 metals, its plasma frequencies missed the measured ones by 13% in the median and were mostly too high, most of all in the magnets Fe and FeSn, at 1.7 and 2.6 times the measured."}, "notes": ["BoltzTraP2 interpolated the bands from 735 irreducible k-points. The sums over the Fermi surface are at 300 K, without spin–orbit coupling. The plasma frequency is Drude's, unscreened. All electrons are taken to have one mean free path λ, which isn't calculated. Correlations that make electrons heavier are left out."], "values": {"plasma_frequency_eV": 3.32, "rms_fermi_velocity_1e5_m_per_s": 5.17, "resistivity_times_mean_free_path_1e-16_ohm_m2": 24.0, "lowest_plasma_frequency_eV": 2.34, "highest_plasma_frequency_eV": 4.7, "resistivity_times_mean_free_path_along_best_axis_1e-16_ohm_m2": 12.9, "resistivity_times_mean_free_path_along_worst_axis_1e-16_ohm_m2": 42.3}, "structure": {"cell": {"a": 3.35, "c": 17.283}, "sites": [["Nb", "2a", 0, 0, 0], ["Nb", "4f", "1/3", "2/3", 0.1448], ["B", "4f", "1/3", "2/3", 0.576], ["As", "2b", 0, 0, 0.25]], "relaxed_in": "r²SCAN", "starting_structure": "a calculated one from the Open Quantum Materials Database"}, "ground_state": {"method": "r²SCAN", "program": "dft", "energy_above_hull_meV_per_atom": 87, "magnetic_order": "none"}, "notes_on_the_results": {"notes": ["The plasma frequency is 2.34 eV in the ab plane and 4.70 along c, with a root mean square of 3.32. On their own k-mesh, these sums have 0.22 states per eV and atom at the Fermi level.", "The resistivity times λ is 42.3 × 10⁻¹⁶ Ω m² in the ab plane and 12.9 along c, with a harmonic mean of 24.0."]}, "run_times": {"this_property": ["r²SCAN single point with band energies (12 atoms, 432 k-points, bands at 48 k-points): 20 s on 4 vCPUs (Intel Xeon).", "r²SCAN single point with band energies, 6 runs (12 atoms, 432 k-points): from 9 s to 23 s (both of those: bands at 320 k-points) on 16 vCPUs, summing to 95 s.", "BoltzTraP2, band interpolation and Boltzmann transport, 4 runs (12 atoms): from 4 s (9 bands, 48 irreducible k-points) to 7 s (10 bands, 735 irreducible k-points) on 4 vCPUs (AMD EPYC), summing to 21 s.", "Together these used 28 vCPU-minutes."]}}